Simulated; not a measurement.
{"formula": "CrMn6Al5", "space_group": "Cmmm", "property": "relaxed structure and formation energy", "method": {"name": "r²SCAN", "program": "dft", "known_error": "On magnetic metals in our tests, it missed measured formation enthalpies by 0.08 eV per atom and volumes by 2% on average. Its competing phases and elements may have used any of our builds. Put on one zero, their energies agreed within 0.13 meV per atom in nine of ten, but about one magnetic run in fifty ended in another state."}, "notes": ["A learned potential took the relaxation's first steps, and DFT finished it. No distortion of lower symmetry was looked for, except any that an order of spins or orbitals brings, so the crystal may be unstable against one.", "The hull is built from a list of measured and predicted phases of these elements, in the same method. Most of those were relaxed by a learned potential and then loosely by DFT, which in a few left the potential's cell as it was.", "In our tests the cohesive energies of 22 transition metals missed by 0.4 eV per atom on average, and a compound carries its elements' errors in proportion.", "The states at the Fermi level are averaged over about 0.1 eV.", "A label such as Mn1 counts that element's sites, in the structure's order.", "The formation energy is relative to antiferromagnetic bcc Cr, antiferromagnetic δ-Mn (lower in r²SCAN than its usual form) and fcc Al.", "Our list of phases has no other structure of this formula, so none was compared.", "r²SCAN puts the magnetic metals Cr, Fe and Co too low in energy beside many of their compounds, so one that has been made can seem unstable, most of all where that element is among its competing phases. In our tests, the formation energies of CoSb, Co₂P, Zr₂Co, HfCo₂, FeGe, FeSi and Cr₃Si lay about 0.1 to 0.2 eV per atom above measured ones, but those of Pt's alloys with Cr or Fe (CrPt₃, FePt, FePt₃ and Fe₃Pt) lay about as far below.", "r²SCAN can give a metal moments that are too large, or that the real one lacks, and can choose the wrong order.", "r²SCAN's large moments on Mn made several metals' volumes over 5% too large in our tests."], "values": {"formation_energy_eV_per_atom": -0.258, "energy_above_hull_meV_per_atom": 17, "cohesive_energy_eV_per_atom": 3.66, "band_gap_eV": 0.0, "states_at_fermi_level_per_eV_per_atom": 0.49, "unenhanced_sommerfeld_coefficient_mJ_per_K2_per_mol_of_atoms": 1.16, "density_g_per_cm3": 5.23, "volume_Å3_per_atom": 13.67, "magnetic_order": "antiferromagnetic", "kind_of_order_is_decided_in_this_method": true, "net_moment_μB_per_formula_unit": 0.0, "dimensions_of_bonding": 3, "is_polar": false, "nearest_neighbours_Å": {"Mn–Al": 2.64, "Cr–Mn": 2.65}, "neighbours": {"Cr": "8 Mn (4 at 2.65 and 4 at 2.66 Å) and 4 Al at 2.75 Å [cuboctahedron]", "Mn1": "6 Al (2 at 2.64 and 4 at 2.65 Å), 2 Cr at 2.65 Å and 4 Mn at 2.77 Å [cuboctahedron]", "Mn2": "7 Al (6 at 2.65 and 1 at 2.66 Å), 1 Cr at 2.66 Å and 4 Mn (2 at 2.75 and 2 at 2.77 Å) [cuboctahedron]", "Al1": "8 Mn at 2.65 Å and 4 Al at 2.76 Å [cuboctahedron]", "Al2": "8 Mn (2 at 2.64, 4 at 2.65 and 2 at 2.66 Å), 2 Cr at 2.75 Å and 2 Al at 2.79 Å [cuboctahedron]", "Al3": "8 Mn at 2.65 Å and 4 Al (2 at 2.76 and 2 at 2.77 Å) [cuboctahedron]"}, "shortest_distances_of_other_pairs_Å": {"Cr–Cr": 3.9}, "lowest_mixture_of_other_formulas": [{"formula": "MnAl", "space_group": "P4/mmm", "share_of_atoms": 0.667, "formation_energy_eV_per_atom": -0.324, "structure_is_from": "the Materials Project"}, {"formula": "Mn2CrAl", "space_group": "Fm-3m", "share_of_atoms": 0.333, "formation_energy_eV_per_atom": -0.176, "structure_is_from": "the Materials Project"}], "energy_above_that_mixture_meV_per_atom": 17}, "structure": {"cell": {"a": 3.903, "b": 11.732, "c": 7.164}, "sites": [["Cr", "2a", 0, 0, 0], ["Mn", "4l", 0, 0.5, 0.2497], ["Mn", "8n", 0, 0.1671, 0.2504], ["Al", "2d", 0, 0, 0.5], ["Al", "4i", 0, 0.3351, 0], ["Al", "4j", 0, 0.3341, 0.5]], "relaxed_in": "r²SCAN", "before_relaxation": {"source": "a calculated one from the Alexandria database", "space_group": "Cmmm", "cell": {"a": 3.888, "b": 11.634, "c": 6.916}, "sites": [["Cr", "2a", 0, 0, 0], ["Mn", "4l", 0, 0.5, 0.2466], ["Mn", "8n", 0, 0.1655, 0.245], ["Al", "2d", 0, 0, 0.5], ["Al", "4i", 0, 0.3356, 0], ["Al", "4j", 0, 0.3339, 0.5]]}}, "run_times": {"relaxation_and_ground_state": ["The learned potential PET-OMat, first guess at the structure, which DFT may not use (12 atoms): 9 s on 4 vCPUs (Intel Xeon).", "r²SCAN single point (12 atoms, 72 k-points, spin-polarised): 2.7 min on 4 vCPUs (AMD EPYC).", "r²SCAN relaxation, 4 runs (spin-polarised): from 13 s (12 atoms, 240 k-points, 2 steps) to 38 s (24 atoms, 180 k-points, 7 steps) on 16 vCPUs (AMD EPYC), summing to 88 s.", "r²SCAN single point, 13 runs (12 atoms, spin-polarised, light settings): from 16 s to 30 s (both of those: 216 k-points) on 4 vCPUs (AMD EPYC), summing to 4.7 min.", "r²SCAN single point, 26 runs (spin-polarised): from 8 s (12 atoms, 216 k-points, light settings) to 23 s (24 atoms, 324 k-points) on 16 vCPUs (AMD EPYC), summing to 5.5 min.", "r²SCAN single point with band energies (24 atoms, 324 k-points, bands at 150 k-points, spin-polarised): 54 s on 16 vCPUs (AMD EPYC).", "Together these used 2.6 vCPU-hours."]}}